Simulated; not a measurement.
{"formula": "BaHfOS2", "space_group": "P4/mmm", "property": "effective masses", "method": {"name": "r²SCAN without spin–orbit coupling or phonons, as the bare bands' conductivity masses, averaged over each edge's carriers at 300 K", "program": "The DFT code and BoltzTraP2 26.3.1", "known_error": "In our tests against HSE06 with spin–orbit coupling, r²SCAN's mean masses were 8% off for the electrons of 12 semiconductors and 13% off for the holes of nine, which were mostly too light."}, "notes": ["A carrier's mass is the harmonic mean over directions.", "The distance to the next band is the least at one k-point, among the states within 0.1 eV of the edge.", "The remaining notes are on the crystal's structure and ground state.", "The gap in r²SCAN is typically 20 to 30% too narrow, by our tests."], "structure": {"cell": {"a": 5.128, "c": 4.062}, "sites": [["Ba", "1a", 0, 0, 0], ["Hf", "1d", 0.5, 0.5, 0.5], ["O", "1c", 0.5, 0.5, 0], ["S", "2e", 0, 0.5, 0.5]], "relaxed_in": "r²SCAN", "starting_structure": "a calculated one from the Alexandria database"}, "values": {"electron_mass_mₑ": 0.31, "electron_masses_by_direction_mₑ": {"in the ab plane": 0.22, "along c": 2.4}, "electron_density_of_states_mass_mₑ": 0.47, "effective_density_of_conduction_states_at_300_K_per_cm3": 8e+18, "conduction_bottom_at": "Γ", "distance_to_the_next_conduction_band_eV": 1.29, "hole_mass_mₑ": 1.2, "hole_masses_by_direction_mₑ": {"in the ab plane": 1.0, "along c": 2.3}, "hole_density_of_states_mass_mₑ": 1.8, "effective_density_of_valence_states_at_300_K_per_cm3": 6.1e+19, "valence_top_at": "A", "distance_to_the_next_valence_band_eV": 0.0}, "ground_state": {"method": "r²SCAN", "program": "dft", "energy_above_hull_meV_per_atom": 89, "magnetic_order": "none"}, "run_times": {"this_property": ["r²SCAN single point with band energies, 6 runs (5 atoms, 96 k-points): from 10 s (bands at 60 k-points) to 13 s (bands at 320 k-points) on 4 vCPUs (AMD EPYC), summing to 69 s.", "BoltzTraP2, band interpolation and Boltzmann transport (5 atoms, 5 bands, 684 irreducible k-points): 26 s on 4 vCPUs (Intel Xeon).", "Together these used 6.3 vCPU-minutes."]}}